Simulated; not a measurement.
{"formula": "RbDyS2", "space_group": "R-3m", "property": "point defect", "of": {"defect": "interstitial Dy"}, "method": {"name": "HSE06 supercell at one k-point, with the atoms held where r²SCAN+rVV10 left them after a search in PBEsol, and corrected for its size, with the 4f electrons of Dy held in the core, as many as Dy³⁺ has", "program": "VASP 6.6.1, with our DFT code for the band gap and the permittivities, and pydefect 0.10.1 for the correction", "known_error": "This sort of defect wasn't checked systematically, but donors' levels deeper than 0.1 eV were 0.3 eV from measured ones on average, and anion vacancies' 0.5 eV; any level at which the 4f shell of Dy gains or loses an electron is missing, and so is any charge that needs one."}, "notes": ["Charges from +3 to −1 were calculated, in a supercell of 48 atoms whose images lie 11.3 Å apart. There, at one mean-value k-point, away from Γ, VASP relaxed 14 defect structures with PBEsol, and then, with r²SCAN+rVV10, the best at each charge that the defect held. A relaxation stops, often at its first step in the second functional, once it is predicted to gain under 4 meV more in the first or 8 meV in the second, and that gain is counted. One that runs out of steps may have up to 50 meV left. The size correction (after Kumagai and Oba) uses a static permittivity of 7.3 to 13.0 by axis.", "Each charge's spin was chosen at a k-point that splits degenerate levels, and in PBEsol unless another came close there, so a higher one may be the true one. Only its likeliest places were calculated, so a lower one may have been missed. Only the nearest neighbours are listed, so longer bonds may be left out.", "The remaining notes are on the crystal's structure and ground state.", "Dy is calculated as trivalent, with its 4f electrons held in the core, so their moment and levels are left out. Its PAW file is pslibrary's, regenerated with an added f projector that was set by agreement with VASP.", "The gap in r²SCAN+rVV10 is usually too narrow, but the 4f levels that are left out, above all Pr's and Tb's, can really lie inside a wide gap, and make the real one narrower still."], "caution": "Some of these results are doubtful; see the notes after them.", "values": {"host_band_gap_eV": 3.19, "stable_charges": [3, 2, 1, 0], "transition_levels": [{"charges": "+3/+2", "above_valence_band_eV": 2.33, "below_conduction_band_eV": 0.86}, {"charges": "+2/+1", "above_valence_band_eV": 2.59, "below_conduction_band_eV": 0.6}, {"charges": "+1/0", "above_valence_band_eV": 3.08, "below_conduction_band_eV": 0.11}]}, "structure": {"cell": {"a": 4.036, "c": 22.828}, "sites": [["Rb", "3a", 0, 0, 0], ["Dy", "3b", 0, 0, 0.5], ["S", "6c", 0, 0, 0.2312]], "relaxed_in": "r²SCAN+rVV10", "starting_structure": "a measured one from the Crystallography Open Database"}, "ground_state": {"method": "r²SCAN+rVV10", "program": "our DFT code", "energy_above_hull_meV_per_atom": 0, "magnetic_order_without_4f_moments": "none"}, "notes_on_the_results": {"notes": ["VASP then ran HSE06 on five of the defect's structures and on the perfect cell, with the atoms held. Those are the states that were stable in r²SCAN or might become so, and the hybrid hasn't tested any other charge. The valence-band top is the perfect cell's highest level, moved by r²SCAN's step from its k-point to the true top, and the gap of 3.2 eV is HSE06's by our DFT code. The 4f electrons of Dy are held in the core, so any band edge, level or trapping that they would bring is left out.", "As the Fermi level rises through the gap, the defect's charge goes from +3 to +2, then +1, then 0. (+3/+2) lies 2.33 eV above the valence-band top and 0.86 eV below the conduction-band bottom. (+2/+1) lies 2.59 eV above the valence-band top and 0.60 eV below the conduction-band bottom. (+1/0) lies 3.08 eV above the valence-band top and 0.11 eV below the conduction-band bottom. No negative state was found to be stable in the gap (though the crossing (0/−1) lies only 0.16 eV inside the conduction band).", "Counting from the valence-band top, the study from r²SCAN+rVV10's energies, in the same gap, has (+3/+2) at 2.26 eV; (+2/+1) at 2.75 eV; (+1/0) at 2.77 eV.", "At a charge of +3, it has 4 S at 2.57 to 2.72 Å. At a charge of +2, with one unpaired electron and 39% of the atoms' spin on one Dy, it has 4 S at 2.59 to 2.76 Å and 3 Rb at 3.09 to 3.13 Å. At a charge of +1, with two unpaired electrons and 58% of the atoms' spin on two Dy, it has 4 S at 2.60 to 2.86 Å, 3 Rb at 3.09 to 3.13 Å and 1 Dy at 3.12 Å. At a charge of 0, with three unpaired electrons and 55% of the atoms' spin on two Dy, it has 4 S at 2.60 to 2.94 Å, 3 Rb at 3.05 to 3.09 Å and 1 Dy at 3.09 Å.", "At a charge of +1 a carrier has a wide orbital, which in so small a cell gains up to 0.10 eV too much by exchange with itself, so it may be bound that much less.", "HSE06 often makes so wide a gap too narrow, by a few tenths of an eV or, in the widest, by over 2 eV, so levels may lie further from one edge or both than is given, and one just inside the true gap may be missed."]}, "run_times": {"this_property": ["Our DFT code, r²SCAN single point, 2 runs (4 atoms): 5 s (100 k-points) and 6 s (432 k-points) on 4 vCPUs (AMD EPYC).", "Our DFT code, r²SCAN single point with band energies, 3 runs (4 atoms): from 5 s (100 k-points, bands at 8 k-points) to 6 s (196 k-points, bands at 4 k-points) on 4 vCPUs (AMD EPYC), summing to 17 s.", "Our DFT code, HSE06 single point (4 atoms, 100 k-points): 11 s on 16 vCPUs (AMD EPYC).", "Our DFT code, r²SCAN DFPT Γ-point phonons, permittivity and Born charges with their ground state (4 atoms, 100 k-points, 240-point k-mesh for the field's response in a reduced basis, 1,400-point k-mesh for the sum of the electric susceptibility): 2.7 min on 4 vCPUs (AMD EPYC).", "pydefect, finite-size charge corrections, 20 runs: 2 to 3 s each on 4 vCPUs, summing to 45 s.", "Its runs, timed or not, include those on the perfect crystal, and the semilocal search for the defect's structures."]}}